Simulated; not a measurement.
{"material": "amorphous Hf₆₈Lu₃₂ oxide", "family": "amorphous high-κ oxides", "design": {"base": "Hf", "second": "Lu", "second_percent": 32, "third": null, "third_percent": 0, "fourth": null, "fourth_percent": 0, "nitrogen": 0}, "nominal_atomic_percent": {"Hf": 23.94, "Lu": 11.27, "O": 64.79}, "method": "One cell of this glass, which learned potentials quenched from the melt and DFT then relaxed. One cell's values scatter about the glass's. Springs kept the hot anions from pairing. So fast a quench leaves more disorder than a real glass has, and the composition may really crystallise or unmix. VASP then calculated the cells in r²SCAN+rVV10 at one k-point, without spin. A cell counts as relaxed if no force is over 0.15 eV/Å. A learned potential proposes how the ions follow a strain or a field, and directions in which it slides are pinned. That can leave one cell's modulus a fifth too high. The moduli are Voigt's averages, an upper bound. Neighbours are counted within 1.32 times the cation's usual distance to its three nearest anions, and their means are over the cations. The mean bond length averages each kind of bond's median. The formation energy is from the elements' crystals and molecules, whose runs had their own cutoff and k-meshes, with no correction. The electrons' responses are plain r²SCAN's. The spectrum is of independent electrons on a finer mesh, with the empty bands raised by HSE06's shift. Tauc's line is fitted where α is 30,000 to 200,000 per cm, and no gap is given where it ends well below the cells' lowest transitions. The index is at 633 nm, from ε∞ in a finite field, with that spectrum's dispersion.", "check_against_measurements": {"summary": "Against measurements on dense films and bulk glasses of oxides and oxynitrides, this method's mean error, and its root-mean-square error in a change, were: density 1% low and 5% (45 cases); Young's modulus 18% low and 21% (29 cases); index 1% high and 3% (34 cases); dielectric constant κ 3% low and 37% (76 cases); Tauc gap 13% low and 23% (31 cases, and 1 with no value). Over amorphous materials of all sorts, they were 1% high and 2% for 50 bond lengths, and 1% high and 13% for 53 coordination numbers. No formation energy or thermal conductivity was compared.", "properties": {"density": {"bar": "met", "least_change_taken_as_resolved": "12%"}, "Young's modulus": {"bar": "missed, with an error in a change of 21% (23% among films), against a bar of 11% and 64% for predicting no change", "least_change_taken_as_resolved": "26%"}, "refractive index": {"bar": "missed, with an error in a change of 4.1% among films, against a bar of 3.5% and 19% for predicting no change", "least_change_taken_as_resolved": "7%"}, "dielectric constant κ": {"bar": "missed, with an error in a change of 37% (45% among films), against a bar of 15% and 90% for predicting no change", "least_change_taken_as_resolved": "57%"}, "Tauc gap": {"bar": "missed, with an error in a change of 23%, against a bar of 9% and 39% for predicting no change", "least_change_taken_as_resolved": "26%"}, "mean bond length": {"bar": "missed, with an error in a change of 2.7% among films, against a bar of 2% and 22% for predicting no change", "least_change_taken_as_resolved": "4%"}, "mean coordination number": {"bar": "missed, with an error in a change of 13% (15% among films), against a bar of 10% and 69% for predicting no change", "least_change_taken_as_resolved": "17%"}}}, "atoms_in_the_cell": {"Hf": 24, "Lu": 12, "O": 66}, "density_g_per_cm3": 9.678, "youngs_modulus_gpa": 151.986, "mean_coordination": 6.528, "mean_bond_length_angstrom": 2.158, "formation_energy_ev_per_atom": -3.769, "static_dielectric_constant": 19.656, "refractive_index": 2.072, "tauc_gap_ev": 5.5, "bulk_modulus_gpa": 123.996, "shear_modulus_gpa": 58.65, "electronic_dielectric_constant": 4.172, "hse06_gap_between_levels_at_gamma_ev": 5.431, "failures": [], "structure_from_the_learned_potential": {"cubic_cell_side_angstrom": 10.898, "positions_angstrom": {"Hf": [[1.211, 1.492, 8.812], [9.102, 0.923, 6.784], [8.511, 4.954, 8.676], [3.45, 2.81, 5.068], [9.415, 8.155, 3.4], [1.382, 5.051, 9.599], [5.919, 1.553, 7.323], [6.682, 8.867, 1.069], [7.673, 7.945, 6.257], [8.735, 9.368, 8.927], [1.946, 9.581, 2.987], [10.61, 6.777, 6.375], [0.579, 9.927, 6.158], [2.748, 7.154, 7.615], [4.312, 10.196, 9.789], [5.198, 5.456, 6.249], [9.978, 3.432, 0.399], [2.037, 3.861, 1.585], [0.4, 1.943, 3.939], [6.746, 2.94, 4.338], [0.505, 3.831, 6.59], [7.207, 10.487, 4.232], [9.677, 4.832, 3.581], [9.924, 10.539, 1.149]], "Lu": [[4.656, 3.439, 10.426], [1.204, 9.12, 9.458], [2.625, 6.129, 4.258], [6.824, 5.233, 1.357], [3.811, 10.12, 6.437], [5.111, 1.191, 2.074], [7.383, 1.524, 10.421], [9.891, 6.683, 0.52], [5.991, 6.868, 9.112], [3.757, 6.764, 0.805], [2.135, 0.808, 0.725], [5.214, 7.989, 3.956]], "O": [[2.123, 10.235, 4.883], [0.655, 5.136, 0.716], [8.929, 4.823, 1.42], [5.297, 5.522, 10.743], [10.438, 2.188, 7.629], [8.535, 3.29, 9.785], [8.15, 10.103, 10.822], [10.249, 5.194, 9.698], [3.061, 1.06, 9.638], [8.339, 7.789, 1.587], [10.394, 0.468, 5.203], [2.992, 5.393, 2.313], [5.728, 3.477, 6.068], [5.258, 8.433, 10.537], [0.949, 2.696, 10.749], [1.762, 10.855, 7.584], [3.103, 7.977, 2.931], [2.688, 9.627, 0.055], [8.862, 10.153, 2.859], [2.22, 2.778, 3.382], [5.915, 2.61, 8.935], [1.506, 2.312, 5.659], [5.413, 10.022, 5.049], [5.98, 9.9, 2.55], [3.51, 2.445, 1.084], [4.15, 1.381, 6.265], [1.698, 3.407, 8.294], [0.174, 8.968, 2.004], [1.204, 5.719, 7.498], [7.833, 6.232, 10.155], [7.379, 1.49, 5.766], [4.283, 5.935, 8.025], [5.799, 7.427, 6.1], [0.397, 0.149, 10.297], [2.956, 4.668, 10.728], [9.714, 4.912, 7.046], [4.831, 5.891, 4.326], [9.23, 1.573, 0.816], [3.154, 7.667, 5.749], [6.266, 3.05, 0.891], [8.22, 9.911, 5.994], [10.823, 3.396, 2.472], [0.922, 8.252, 7.358], [5.174, 10.768, 8.042], [0.554, 5.326, 4.964], [7.428, 8.37, 4.153], [10.149, 8.5, 10.142], [10.118, 10.325, 7.782], [5.724, 7.176, 1.907], [7.629, 4.531, 3.583], [7.819, 0.653, 8.362], [8.994, 6.668, 5.036], [3.438, 8.884, 8.342], [3.191, 4.611, 5.82], [3.265, 10.888, 2.377], [7.043, 1.345, 3.191], [9.937, 3.153, 4.905], [7.059, 8.569, 8.275], [2.041, 6.998, 9.738], [5.604, 0.27, 0.125], [0.567, 0.577, 2.353], [4.903, 2.751, 3.641], [0.022, 8.395, 4.896], [9.24, 7.61, 7.588], [6.939, 5.598, 7.546], [10.355, 6.514, 2.734]]}}, "structure_relaxed_by_dft": {"cubic_cell_side_angstrom": 10.848, "positions_angstrom": {"Hf": [[1.236, 1.478, 8.761], [9.087, 0.923, 6.756], [8.48, 4.975, 8.624], [3.42, 2.776, 5.041], [9.366, 8.097, 3.394], [1.378, 5.007, 9.549], [5.891, 1.535, 7.269], [6.653, 8.844, 1.07], [7.589, 7.841, 6.262], [8.649, 9.372, 8.841], [1.898, 9.549, 2.97], [10.552, 6.735, 6.35], [0.587, 9.869, 6.124], [2.732, 7.109, 7.586], [4.3, 10.157, 9.744], [5.163, 5.436, 6.202], [9.93, 3.418, 0.382], [2.022, 3.839, 1.589], [0.379, 1.898, 3.908], [6.739, 2.932, 4.326], [0.529, 3.805, 6.557], [7.226, 10.442, 4.239], [9.631, 4.795, 3.563], [9.875, 10.426, 1.069]], "Lu": [[4.631, 3.41, 10.37], [1.181, 9.094, 9.383], [2.565, 6.121, 4.231], [6.798, 5.248, 1.377], [3.807, 10.027, 6.415], [5.107, 1.173, 2.087], [7.361, 1.522, 10.374], [9.876, 6.686, 0.523], [5.924, 6.836, 9.089], [3.68, 6.789, 0.794], [2.135, 0.807, 0.734], [5.164, 8.0, 3.922]], "O": [[2.118, 10.22, 4.852], [0.639, 5.105, 0.705], [8.9, 4.796, 1.423], [5.258, 5.508, 10.714], [10.418, 2.175, 7.601], [8.509, 3.291, 9.7], [8.064, 10.058, 10.767], [10.203, 5.217, 9.63], [3.087, 1.083, 9.595], [8.275, 7.716, 1.602], [10.316, 0.435, 5.161], [2.962, 5.372, 2.307], [5.727, 3.461, 6.057], [5.226, 8.403, 10.499], [0.953, 2.711, 10.664], [1.793, 10.761, 7.557], [3.06, 7.943, 2.883], [2.672, 9.576, 0.057], [8.816, 10.076, 2.82], [2.196, 2.731, 3.362], [5.917, 2.612, 8.866], [1.484, 2.263, 5.63], [5.414, 10.038, 5.021], [5.967, 9.871, 2.557], [3.499, 2.436, 1.101], [4.11, 1.375, 6.264], [1.734, 3.389, 8.241], [0.153, 8.872, 1.963], [1.197, 5.682, 7.459], [7.784, 6.216, 10.112], [7.369, 1.474, 5.743], [4.247, 5.86, 7.991], [5.674, 7.453, 6.092], [0.413, 0.173, 10.246], [2.938, 4.664, 10.693], [9.669, 4.869, 6.996], [4.797, 5.872, 4.294], [9.215, 1.541, 0.782], [3.093, 7.669, 5.713], [6.253, 3.03, 0.886], [8.195, 9.825, 6.031], [10.779, 3.358, 2.448], [0.913, 8.199, 7.324], [5.167, 10.706, 8.013], [0.541, 5.28, 4.936], [7.388, 8.318, 4.172], [10.065, 8.575, 10.158], [10.118, 10.284, 7.749], [5.676, 7.173, 1.904], [7.576, 4.544, 3.571], [7.807, 0.611, 8.334], [8.952, 6.614, 5.011], [3.46, 8.804, 8.323], [3.155, 4.582, 5.785], [3.26, 10.828, 2.384], [7.064, 1.348, 3.184], [9.862, 3.108, 4.874], [6.99, 8.529, 8.242], [2.02, 6.97, 9.7], [5.579, 0.268, 0.132], [0.565, 0.511, 2.336], [4.892, 2.728, 3.645], [0.041, 8.342, 4.859], [9.196, 7.563, 7.59], [6.953, 5.692, 7.419], [10.337, 6.47, 2.736]]}}, "run_times": ["melt and quench on the learned potential PET-MAD-S 1.6 (with VASP's single points, to correct its pressure), 6 runs (97 to 102 atoms): 8,236 to 9,301 s each on 4 vCPUs (AMD EPYC).", "r²SCAN+rVV10 relaxation in VASP, 6 runs (97 to 102 atoms): 754 to 9,015 s each on 16 vCPUs (AMD EPYC, Intel Xeon).", "r²SCAN response to a field in VASP, 4 runs (97 to 102 atoms): 1,697 to 3,813 s each on 16 vCPUs (AMD EPYC, Intel Xeon).", "r²SCAN+rVV10 force constants in VASP, 4 runs (97 to 102 atoms): 788 to 3,434 s each on 16 vCPUs (AMD EPYC, Intel Xeon).", "r²SCAN+rVV10 elastic constants in VASP, 5 runs (97 to 102 atoms): 1,437 to 2,982 s each on 16 vCPUs (AMD EPYC).", "HSE06 levels in VASP, 4 runs (97 to 102 atoms): 274 to 1,136 s each on 16 vCPUs (AMD EPYC, Intel Xeon).", "r²SCAN optical spectrum in VASP, 4 runs (97 to 102 atoms): 739 to 1,402 s each on 16 vCPUs (AMD EPYC, Intel Xeon).", "r²SCAN+rVV10 elastic constants in VASP, with no result: 3,136 s on 16 vCPUs (AMD EPYC)."]}